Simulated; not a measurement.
{"formula": "SrNi2Ir", "space_group": "Pmmn", "property": "optical response and colour of a metal", "method": {"name": "r²SCAN", "program": "dft", "known_error": "In our tests on 21 metals, its reflectance near 633 nm missed the measured one by 4 percentage points in the median, but by 19 to 28 in copper, TiN and AuAl₂, and in an earlier test by 38 in VN."}, "notes": ["The spectrum is that of independent particles, without local fields or spin–orbit coupling. The free electrons' damping isn't calculated, but taken as 0.1 eV. The transitions between bands are smeared by 0.1 eV, and their lifetimes, which would smooth peaks and dips, are left out.", "A reflectance is a flat surface's at normal incidence, and the colour is that of its mirror reflection in daylight. They and ε are means over polarisations. The film is free-standing and has that mean ε, and the sunlight is AM1.5G. The sphere is far smaller than the wavelength, and a value for a range is a mean over photon energy.", "The lowest plasmon is taken as the first energy at which ε₁ rises through zero with an ε₂ under 2, or under 5 if that zero is sharp. The strongest peak of energy loss can lie far higher. Over 8 eV ε₁ often grazes zero, so the plasmon can be many eV wide, and another zero could have counted. Its energy hasn't been tested against measurement."], "caution": "The crystal's structure or ground state is in some doubt; see the notes after the results.", "structure": {"origin_choice": 2, "cell": {"a": 4.155, "b": 6.888, "c": 5.447}, "sites": [["Sr", "2a", 0.25, 0.25, 0.096], ["Ni", "4e", 0.25, 0.0681, 0.5821], ["Ir", "2b", 0.25, 0.75, 0.4113]], "relaxed_in": "r²SCAN", "starting_structure": "a calculated one from the Alexandria database"}, "values": {"unscreened_plasma_energy_of_free_electrons_eV": 2.52, "least_unscreened_plasma_energy_over_polarisations_eV": 0.63, "polarisation_of_plasmon_and_onset": "along a", "lowest_plasmon_eV": 8.22, "interband_onset_eV": null, "reflectance_percent": {"450 nm": 51, "550 nm": 54, "633 nm": 56, "650 nm": 56}, "permittivity_at_633_nm": {"ε1": -4.4, "ε2": 19}, "interband_ε2": {"0.5 eV": 82, "0.75 eV": 28, "1 eV": 28, "1.25 eV": 28, "1.5 eV": 26, "2 eV": 18, "3 eV": 11, "5 eV": 4.9}, "plasmonic_quality_−ε1/ε2_at_633_nm": 0.23, "colour_CIELAB": {"L*": 78, "a*": 1, "b*": 2, "C*": 2}, "sunlight_absorbed_by_an_opaque_piece_percent": 45, "daylight_through_a_10_nm_film_percent": 29, "width_of_hyperbolic_range_eV": 0.0, "absorption_of_a_small_sphere_in_water_um2_per_um3": {"400 to 700 nm": 14, "700 to 1350 nm": 3.8}, "mean_interband_ε2_from_800_to_2500_nm": 34}, "ground_state": {"method": "r²SCAN", "program": "dft", "energy_above_hull_meV_per_atom": 44, "magnetic_order": "none"}, "notes_on_the_results": {"notes": ["The free electrons' plasma energy is 2.52 eV (3.4 along a, 2.7 along b and 0.6 along c). The plasmon is given for light polarised along a, where the crystal conducts best. That polarisation's ε₁ first rises through zero at 0.35 eV, but with an ε₂ of 107 that is too damped to count as a plasmon. The lowest zero that is sharp, or has little loss, is the plasmon at 8.22 eV.", "Up to 8 eV, the mean ε₂ of the transitions between bands has a local peak of 86 at 0.4 eV. For light polarised along a, the ε₂ of the transitions between bands is already over 1 at 0.3 eV, the lowest energy that is looked at, so no onset is given. A clear window, in which it stays under 1 just above the plasmon, is looked for only where the plasmon lies under 5 eV.", "At 633 nm, by axis, ε is −15 + 28i along a, −7.7 + 21i along b and 9.4 + 8.4i along c. Depending on the polarisation, it reflects 70% along a, 63% along b and 35% along c, a contrast of 35 points.", "The absorption of a small sphere of it in water has no strong, clear peak between 0.5 and 5 eV, but rises to 106 μm² per μm³ by 5 eV. The sphere's plasmon needs ε₁ near −3.5 and a small ε₂.", "From 1.17 eV to 4.18 eV, ε₁ is negative for one polarisation and positive for another, and that is the widest of several such stretches. But to count as hyperbolic it has to be larger in size than ε₂ in both, and no such range is 0.05 eV wide. Within that stretch it comes nearest at 2.20 eV, where ε is −13 + 18i along a, −5.3 + 20i along b and 9.8 + 7.7i along c.", "The remaining notes are on the crystal's structure and ground state.", "Another structure of this formula, one from Alexandria in space group R-3m, lies 21 meV per atom below the crystal."]}, "run_times": {"this_property": ["r²SCAN single point with independent-particle optics (8 atoms, 400 k-points, 200-point k-mesh for the optics, 150 bands, k·p interpolation between the k-points): 2.0 min on 4 vCPUs (AMD EPYC)."]}}